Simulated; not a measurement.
{"formula": "Cs3MnS3", "space_group": "Cmce", "property": "relaxed structure and formation energy", "method": {"name": "r²SCAN+rVV10", "program": "dft"}, "notes": ["A learned potential took the relaxation's first steps, and DFT finished it. No distortion of lower symmetry was looked for, except any that an order of spins or orbitals brings, so the crystal may be unstable against one.", "The hull is built from a list of measured and predicted phases of these elements, in the same method. Most of those were relaxed by a learned potential and then loosely by DFT, which in a few left the potential's cell as it was.", "In our tests the cohesive energies of 22 transition metals missed by 0.4 eV per atom on average, and a compound carries its elements' errors in proportion.", "A label such as Cs1 counts that element's sites, in the structure's order.", "The formation energy is relative to bcc Cs, antiferromagnetic δ-Mn (lower in r²SCAN+rVV10 than its usual form) and orthorhombic S₈.", "Our list of phases has no other structure of this formula, so none was compared.", "Without a U, the gap in r²SCAN+rVV10 of a compound with moments on an open d shell can be several times too narrow.", "r²SCAN+rVV10 can choose the wrong magnetic order, or give one to a crystal that really has none."], "structure": {"cell": {"a": 19.608, "b": 7.307, "c": 13.089}, "sites": [["Cs", "8f", 0, 0.1159, 0.1924], ["Cs", "16g", 0.1765, 0.1481, 0.8736], ["Mn", "8d", 0.4242, 0, 0], ["S", "8f", 0, 0.2255, 0.4504], ["S", "16g", 0.1456, 0.1365, 0.6136]], "relaxed_in": "r²SCAN+rVV10", "before_relaxation": {"source": "a guess, made by putting other elements into another crystal's structure, and relaxing or resizing it with learned potentials", "space_group": "Cmce", "cell": {"a": 20.072, "b": 7.341, "c": 13.529}, "sites": [["Cs", "8f", 0, 0.135, 0.1737], ["Cs", "16g", 0.1744, 0.1492, 0.8724], ["Mn", "8d", 0.4207, 0, 0], ["S", "8f", 0, 0.1985, 0.43], ["S", "16g", 0.147, 0.1376, 0.6115]]}}, "values": {"formation_energy_eV_per_atom": -1.285, "energy_above_hull_meV_per_atom": 23, "cohesive_energy_eV_per_atom": 3.43, "band_gap_eV": 0.45, "gap_is_direct": false, "least_direct_gap_eV": 0.48, "density_g_per_cm3": 3.89, "volume_Å3_per_atom": 33.49, "magnetic_order": "antiferromagnetic", "kind_of_order_is_decided_in_this_method": true, "net_moment_μB_per_formula_unit": 0.0, "dimensions_of_bonding": 3, "is_polar": false, "nearest_neighbours_Å": {"Mn–S": 2.25, "Cs–S": 3.37}, "neighbours": {"Cs1": "7 S (5 at 3.37 to 3.53 and 2 at 4.24 Å), 4 Cs (2 at 3.95 and 2 at 4.06 Å) and 2 Mn at 4.05 Å [1 more S at 4.83 Å]", "Cs2": "6 S at 3.46 to 3.79 Å and 1 Mn at 3.64 Å", "Mn": "4 S (2 at 2.25 and 2 at 2.31 Å) and 1 Mn at 2.97 Å [MnS₄ tetrahedron, angles 100 to 121°]", "S1": "2 Mn at 2.31 Å (80° apart) and 5 Cs at 3.37 to 3.72 Å", "S2": "1 Mn at 2.25 Å and 7 Cs at 3.46 to 4.24 Å"}, "lowest_mixture_of_other_formulas": [{"formula": "Cs2MnS2", "space_group": "Ibam", "share_of_atoms": 0.714, "formation_energy_eV_per_atom": -1.367, "structure_is_from": "the Materials Project"}, {"formula": "Cs2S2", "space_group": "Pbam", "share_of_atoms": 0.286, "formation_energy_eV_per_atom": -1.16, "structure_is_by_analogy": true}], "energy_above_that_mixture_meV_per_atom": 23}, "notes_on_the_results": {"notes": ["Through its 4 S, Mn shares an edge with 1 Mn. That count leaves out Cs.", "The Cs₂S₂ in the mixture lies 13 meV per atom below a measured form, which is in space group Immm (COD 1529661).", "The band gap is indirect, from the zone-boundary point k = (1, 0, 0) to Γ. The least direct gap lies at Γ. Here k is in the reciprocal axes of the conventional cell."], "on_the_method": {"known_error": "On compounds with a large volume per atom in our tests, it missed measured formation enthalpies by 0.06 eV per atom and volumes by 1.7% on average. Its competing phases and elements may have used any of our builds. Put on one zero, their energies agreed within 0.13 meV per atom in nine of ten, but about one magnetic run in fifty ended in another state."}}, "run_times": {"relaxation_and_ground_state": ["The learned potential PET-OMat, first guess at the structure, which DFT may not use (28 atoms): 9 s on 4 vCPUs (Intel Xeon).", "r²SCAN+rVV10 single point, 29 runs (spin-polarised): from 17 s (28 atoms, 12 k-points) to 2.2 min (56 atoms, 24 k-points) on 16 vCPUs, summing to 32 min.", "r²SCAN+rVV10 relaxation, 5 runs (spin-polarised): from 74 s (56 atoms, 12 k-points, 9 steps) to 7.2 min (28 atoms, 48 k-points, 14 steps) on 16 vCPUs (Intel Xeon), summing to 16 min.", "r²SCAN+rVV10 single point with band energies, 2 runs (28 atoms, 48 k-points, spin-polarised): 57 s (bands at 8 k-points) and 2.7 min (bands at 49 k-points) on 16 vCPUs (Intel Xeon).", "Together these used 14 vCPU-hours."]}}